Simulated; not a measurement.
{"formula": "Ca2Mg3Au2In", "space_group": "Cm", "property": "optical response and colour of a metal", "method": {"name": "r²SCAN", "program": "dft", "known_error": "In our tests on 21 metals, its reflectance near 633 nm missed the measured one by 4 percentage points in the median, but by 19 to 28 in copper, TiN and AuAl₂, and in an earlier test by 38 in VN."}, "notes": ["The spectrum is that of independent particles, without local fields or spin–orbit coupling. The free electrons' damping isn't calculated, but taken as 0.1 eV. The transitions between bands are smeared by 0.1 eV, and their lifetimes, which would smooth peaks and dips, are left out.", "A reflectance is a flat surface's at normal incidence, and the colour is that of its mirror reflection in daylight. They and ε are means over polarisations. The film is free-standing and has that mean ε, and the sunlight is AM1.5G. The sphere is far smaller than the wavelength, and a value for a range is a mean over photon energy. The dip is the lowest clear local minimum from 390 to 750 nm, and its place is only rough.", "r²SCAN puts the filled d bands of Au too high, so any transitions from them begin too low, in a true metal by some tenths of an eV.", "The lowest plasmon is taken as the first energy at which ε₁ rises through zero with an ε₂ under 2, or under 5 if that zero is sharp. The strongest peak of energy loss can lie far higher. Over 8 eV ε₁ often grazes zero, so the plasmon can be many eV wide, and another zero could have counted. Its energy hasn't been tested against measurement."], "structure": {"cell": {"a": 10.587, "b": 4.354, "c": 8.226, "beta": 90.43}, "sites": [["Ca", "2a", 0, 0, 0], ["Ca", "2a", 0.1172, 0, 0.5061], ["Mg", "2a", 0.4014, 0, 0.6993], ["Mg", "2a", 0.4058, 0, 0.3106], ["Mg", "2a", 0.7142, 0, 0.1962], ["Au", "2a", 0.2898, 0, 0.0087], ["Au", "2a", 0.8315, 0, 0.5009], ["In", "2a", 0.6964, 0, 0.8062]], "relaxed_in": "r²SCAN", "starting_structure": "a calculated one from the Open Quantum Materials Database"}, "values": {"unscreened_plasma_energy_of_free_electrons_eV": 4.41, "least_unscreened_plasma_energy_over_polarisations_eV": 3.51, "polarisation_of_plasmon_and_onset": "in the direction in which the crystal conducts best", "lowest_plasmon_eV": 10.4, "interband_onset_eV": null, "reflectance_percent": {"450 nm": 65, "550 nm": 62, "633 nm": 58, "650 nm": 58}, "permittivity_at_633_nm": {"ε1": -6.0, "ε2": 16}, "dip_in_reflectance": {"wavelength_nm": 650, "reflectance_percent": 58}, "interband_ε2": {"0.5 eV": 84, "0.75 eV": 49, "1 eV": 37, "1.25 eV": 23, "1.5 eV": 16, "2 eV": 17, "3 eV": 8.2, "5 eV": 3.2}, "plasmonic_quality_−ε1/ε2_at_633_nm": 0.36, "colour_CIELAB": {"L*": 82, "a*": 0, "b*": -3, "C*": 3}, "sunlight_absorbed_by_an_opaque_piece_percent": 32, "daylight_through_a_10_nm_film_percent": 27, "width_of_hyperbolic_range_eV": 0.0, "absorption_of_a_small_sphere_in_water_um2_per_um3": {"400 to 700 nm": 19, "700 to 1350 nm": 5.4}, "mean_interband_ε2_from_800_to_2500_nm": 37}, "ground_state": {"method": "r²SCAN", "program": "dft", "energy_above_hull_meV_per_atom": 27, "magnetic_order": "none"}, "notes_on_the_results": {"notes": ["The free electrons' plasma energy is 4.41 eV (5.1 along b, 4.5 at 10° from c and 3.5 nearly perpendicular to the bc plane). The plasmon is given for light polarised in the direction in which the crystal conducts best. With the transitions between bands, the lowest plasmon lies at 10.40 eV, where that polarisation's ε₁ rises through zero and ε₂, with the free electrons' part, is 0.80.", "Up to 8 eV, the mean ε₂ of the transitions between bands has a local peak of 4.0 at 5.4 eV. For light polarised in the direction in which the crystal conducts best, the ε₂ of the transitions between bands is already over 1 at 0.3 eV, the lowest energy that is looked at, so no onset is given. A clear window, in which it stays under 1 just above the plasmon, is looked for only where the plasmon lies under 5 eV.", "At 633 nm, depending on the polarisation, the reflectance runs from 54 to 63%, a contrast of 9 points.", "Between 0.5 and 5 eV, a small sphere of it in water absorbs with its most prominent peak at 4.24 eV, where its cross-section for each volume is 142 μm² per μm³ and ε is −2.7 + 2.7i for the polarisation that absorbs most. The sphere's plasmon needs ε₁ near −3.5 and a small ε₂.", "From 4.89 eV to 5.44 eV, ε₁ is negative for one polarisation and positive for another. But to count as hyperbolic it has to be larger in size than ε₂ in both, and no such range is 0.05 eV wide. Within that stretch it comes nearest at 5.08 eV, where ε is −1.8 + 3.7i along c and 0.49 + 3.2i along a."]}, "run_times": {"this_property": ["r²SCAN single point with independent-particle optics (8 atoms, 320 k-points, 80-point k-mesh for the optics, 116 bands, k·p interpolation between the k-points): 1.9 min on 4 vCPUs (AMD EPYC)."]}}